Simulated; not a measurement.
{"formula": "Fe2ZrIn", "space_group": "Pmma", "property": "Bader charges", "method": {"name": "r²SCAN, with Bader's analysis of the density", "program": "our DFT code", "known_error": "In our tests on over 100 crystals, our DFT code's and VASP's mean charges of an element differed by 0.01 e in the median, and by about 0.3 e at most, in perchlorates, where our DFT code's match a calculation with all the electrons."}, "notes": ["Sites are numbered by element in the order of the structure's list, and are given only where an element's atoms differ by 0.05 e or more.", "A Bader charge is not an oxidation state: in a salt it's usually smaller, and in an alloy it also counts how the atoms share the space.", "Our own script averages the atoms' charges, and gives any maximum of the density on a bond between two like atoms of a non-metal or metalloid to those atoms.", "Electrons between the atoms, as in an electride, count as an atom's unless the density has a maximum there.", "The remaining notes are on the crystal's structure and ground state.", "r²SCAN puts the magnetic metals Cr, Fe and Co too low in energy beside many of their compounds, so one that has been made can seem unstable, most of all where that element is among its competing phases.", "r²SCAN can give a metal moments that are too large, or that the real one lacks, and can choose the wrong order."], "structure": {"cell": {"a": 4.937, "b": 3.962, "c": 6.968}, "sites": [["Fe", "2a", 0, 0, 0], ["Fe", "2f", 0.25, 0.5, 0.0956], ["Zr", "2f", 0.25, 0.5, 0.72], ["In", "2e", 0.25, 0, 0.363]], "relaxed_in": "r²SCAN", "starting_structure": "a calculated one from the Alexandria database"}, "values": {"mean_charges_e": {"Fe": -0.4, "Zr": 1.34, "In": -0.55}, "charges_of_unlike_sites_e": {"Fe1": -0.27, "Fe2": -0.53}, "mean_basin_volumes_Å3": {"Fe": 13.8, "Zr": 16.4, "In": 24.1}}, "ground_state": {"method": "r²SCAN", "program": "our DFT code", "energy_above_hull_meV_per_atom": 75, "magnetic_order": "antiferromagnetic"}, "run_times": {"this_property": ["Our DFT code, r²SCAN single point with Bader charges (16 atoms, 330 k-points, spin-polarised): 49 s on 16 vCPUs (AMD EPYC)."]}}